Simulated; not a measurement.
{"material": "amorphous Co₇₈Si₁₁Zr₁₁", "nominal_atomic_percent": {"Co": 78.0, "Si": 11.0, "Zr": 11.0}, "how_its_cells_were_made": "The learned potential PET-OMat-S 1.0 cooled 4 melts of about 100 atoms (starting temperature 1700 to 2100 K) at 19 to 23 K/ps, with its pressure corrected to DFT's, to 45% of their starting temperature, and then to 300 K in a few ps. VASP, in r²SCAN at one k-point, with collinear spin from a ferromagnetic start, then relaxed each glass's atoms and volume at 0 K. So fast a quench leaves more disorder than a real glass has, and the composition may really crystallise or unmix.", "cell": "Number 4 of 4. One cell's values scatter about the glass's.", "atoms_in_the_cell": {"Co": 78, "Si": 11, "Zr": 11}, "structure": {"method": "A learned potential's quench, relaxed in r²SCAN by VASP.", "cubic_cell_side_angstrom": 10.675, "positions_angstrom": {"Co": [[3.7, 5.58, 7.5], [7.3, 1.77, 3.76], [6.87, 10.11, 2.94], [10.16, 2.43, 0.93], [7.57, 7.04, 8.37], [9.65, 7.99, 5.3], [6.08, 8.25, 6.77], [3.71, 2.38, 10.04], [6.58, 10.49, 5.45], [1.38, 5.3, 7.68], [5.68, 1.97, 5.72], [7.39, 0.09, 10.27], [4.31, 10.42, 6.32], [5.24, 4.01, 0.49], [0.72, 6.25, 10.1], [2.09, 9.17, 2.17], [2.45, 7.35, 8.51], [5.01, 0.17, 9.94], [0.24, 3.21, 7.31], [2.3, 4.93, 3.43], [1.72, 3.42, 5.44], [6.3, 0.41, 7.89], [1.21, 9.5, 9.96], [0.66, 0.32, 1.31], [4.95, 4.11, 8.8], [8.0, 1.55, 1.33], [4.47, 1.81, 7.83], [7.9, 1.66, 6.24], [6.54, 3.06, 7.54], [3.23, 3.4, 1.82], [0.65, 1.26, 4.88], [10.63, 10.28, 8.24], [8.87, 10.5, 4.56], [6.43, 8.86, 9.33], [0.32, 9.76, 5.91], [7.08, 3.92, 5.04], [2.11, 6.66, 1.85], [1.72, 1.02, 6.99], [7.87, 8.43, 0.91], [0.89, 1.49, 9.35], [3.31, 1.74, 5.55], [8.31, 6.11, 1.65], [8.04, 6.55, 6.15], [2.91, 0.35, 8.86], [7.36, 4.65, 9.31], [2.52, 9.83, 4.86], [2.98, 7.51, 4.06], [1.42, 7.58, 5.97], [0.67, 3.8, 9.61], [1.07, 4.59, 1.31], [0.22, 9.92, 3.47], [0.56, 3.31, 3.23], [9.73, 5.09, 8.5], [4.99, 8.87, 4.46], [8.9, 8.17, 3.1], [6.25, 2.24, 9.77], [6.49, 4.68, 2.68], [2.59, 3.21, 7.93], [4.41, 3.83, 6.2], [3.74, 7.83, 6.37], [10.38, 5.79, 2.75], [6.25, 5.41, 7.25], [8.5, 4.13, 6.87], [4.33, 7.55, 2.22], [0.74, 7.66, 3.69], [4.2, 9.93, 2.45], [2.88, 0.36, 0.53], [9.03, 10.23, 1.89], [9.99, 1.2, 6.79], [6.57, 7.54, 2.73], [5.82, 9.33, 0.98], [4.76, 3.25, 3.84], [8.77, 3.71, 2.85], [4.4, 9.26, 8.24], [4.99, 7.03, 8.57], [9.51, 2.84, 4.98], [8.96, 8.9, 9.63], [9.6, 4.66, 0.34]], "Si": [[9.8, 1.45, 3.05], [8.88, 6.62, 10.11], [9.77, 0.18, 10.37], [2.61, 5.64, 5.56], [1.71, 2.43, 0.57], [4.33, 5.3, 2.24], [7.5, 3.72, 0.78], [8.08, 5.86, 3.9], [4.91, 0.62, 4.09], [2.1, 9.34, 7.44], [7.3, 8.39, 4.78]], "Zr": [[10.49, 7.57, 7.98], [10.46, 5.34, 5.36], [5.31, 6.15, 4.8], [2.43, 1.3, 3.07], [3.48, 8.47, 10.59], [5.39, 1.58, 1.57], [8.33, 9.6, 7.18], [3.01, 5.16, 10.21], [8.83, 2.39, 9.06], [6.07, 6.41, 0.24], [10.61, 8.1, 1.08]]}}, "density": {"method": "The volume that VASP's r²SCAN gave after the learned potential's quench.", "known_error": "Against 31 measured amorphous metals it was 3% high on average, and its root-mean-square error in a change was 9%.", "g_per_cm3": 8.07}}